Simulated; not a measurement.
{"formula": "ZnSnF6", "space_group": "R-3", "property": "Mössbauer parameters", "of": {"nucleus": "119Sn"}, "method": {"name": "r²SCAN", "program": "dft", "known_error": "In our tests its isomer shifts missed 27 measured ones by 0.12 mm/s on average, and its splittings were typically a quarter off, and too large for tin(II)."}, "notes": ["The parameters are for atoms at rest. The splitting has the sign of eQVzz, for the excited nucleus's tabulated quadrupole moment Q of −132 mb (Stone, IAEA, INDC(NDS)-0833, 2021).", "The isomer shift is against CaSnO₃ or SnO₂, from the density at the nucleus by a straight line that is fitted to measured shifts. How well it ranks similar crystals hasn't been tested.", "Spin–orbit coupling is left out, which can move the gradients at and beside Sn. In our tests it moved some heavy elements' by next to nothing, and Bi's in Bi₂Se₃ by over half.", "The remaining notes are on the crystal's structure and ground state.", "The gap of a halide in r²SCAN is typically 25 to 35% too narrow, by our tests."], "values": {"sites": {"Sn": {"isomer_shift_mm_per_s": -0.33, "quadrupole_splitting_mm_per_s": 0.07, "Vzz_1e21_V_per_m2": -0.89, "asymmetry": 0, "Vzz_axis": "along c"}}}, "structure": {"cell": {"a": 5.139, "c": 13.935}, "sites": [["Zn", "3a", 0, 0, 0], ["Sn", "3b", 0, 0, 0.5], ["F", "18f", 0.0038, 0.3733, 0.2488]], "relaxed_in": "r²SCAN", "starting_structure": "a calculated one from the Materials Project"}, "ground_state": {"method": "r²SCAN", "program": "dft", "energy_above_hull_meV_per_atom": 0, "magnetic_order": "none"}, "notes_on_the_results": {"notes": ["By Löwdin's projections, Sn's valence shell holds 0.70 s and 1.18 p electrons, of which the p orbital along the axis of Vzz holds 0.40 electrons, and the two across it 0.39 each on average. These counts move charge from anions to cations, so they compare only between sites with like neighbours, and to about 0.03 electron. So small an imbalance says little about the gradient. In a few test crystals an s electron was worth about +3.6 mm/s of shift, and a p electron −0.4."]}, "run_times": {"this_property": ["r²SCAN single point with electric field gradients (8 atoms, 432 k-points): 7 s on 4 vCPUs (Intel Xeon).", "r²SCAN single point (8 atoms, 432 k-points): 4 s on 4 vCPUs (AMD EPYC).", "Together these used 44 vCPU-seconds."]}}